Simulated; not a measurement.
{"material": "amorphous Si₆₂Al₂₀La₁₈ oxide", "family": "silicate glasses and oxynitrides", "design": {"base": "Si", "second": "Al", "second_percent": 20, "third": "La", "third_percent": 18, "fourth": null, "fourth_percent": 0, "nitrogen": 0}, "nominal_atomic_percent": {"Al": 7.12, "La": 6.41, "O": 64.41, "Si": 22.06}, "method": "One cell of this glass, which learned potentials quenched from the melt and DFT then relaxed. One cell's values scatter about the glass's. Springs kept the hot anions from pairing. So fast a quench leaves more disorder than a real glass has, and the composition may really crystallise or unmix. VASP then calculated the cells in r²SCAN+rVV10 at one k-point, without spin. A cell counts as relaxed if no force is over 0.15 eV/Å. A learned potential proposes how the ions follow a strain or a field, and directions in which it slides are pinned. That can leave one cell's modulus a fifth too high. The moduli are Voigt's averages, an upper bound. Neighbours are counted within 1.32 times the cation's usual distance to its three nearest anions, and their means are over the cations. The mean bond length averages each kind of bond's median. The formation energy is from the elements' crystals and molecules, whose runs had their own cutoff and k-meshes, with no correction. The electrons' responses are plain r²SCAN's. The spectrum is of independent electrons on a finer mesh, with the empty bands raised by HSE06's shift. Tauc's line is fitted where α is 30,000 to 200,000 per cm, and no gap is given where it ends well below the cells' lowest transitions. The index is at 633 nm, from ε∞ in a finite field, with that spectrum's dispersion.", "check_against_measurements": {"summary": "Against measurements on dense films and bulk glasses of oxides and oxynitrides, this method's mean error, and its root-mean-square error in a change, were: density 1% low and 5% (45 cases); Young's modulus 18% low and 21% (29 cases); index 1% high and 3% (34 cases); dielectric constant κ 3% low and 37% (76 cases); Tauc gap 13% low and 23% (31 cases, and 1 with no value). Over amorphous materials of all sorts, they were 1% high and 2% for 50 bond lengths, and 1% high and 13% for 53 coordination numbers. No formation energy or thermal conductivity was compared.", "properties": {"density": {"bar": "met", "least_change_taken_as_resolved": "12%"}, "Young's modulus": {"bar": "missed, with an error in a change of 21% (23% among films), against a bar of 11% and 64% for predicting no change", "least_change_taken_as_resolved": "26%"}, "refractive index": {"bar": "missed, with an error in a change of 4.1% among films, against a bar of 3.5% and 19% for predicting no change", "least_change_taken_as_resolved": "7%"}, "dielectric constant κ": {"bar": "missed, with an error in a change of 37% (45% among films), against a bar of 15% and 90% for predicting no change", "least_change_taken_as_resolved": "45%"}, "Tauc gap": {"bar": "missed, with an error in a change of 23%, against a bar of 9% and 39% for predicting no change", "least_change_taken_as_resolved": "26%"}, "mean bond length": {"bar": "missed, with an error in a change of 2.7% among films, against a bar of 2% and 22% for predicting no change", "least_change_taken_as_resolved": "4%"}, "mean coordination number": {"bar": "missed, with an error in a change of 13% (15% among films), against a bar of 10% and 69% for predicting no change", "least_change_taken_as_resolved": "17%"}}}, "atoms_in_the_cell": {"Al": 8, "La": 6, "O": 65, "Si": 22}, "density_g_per_cm3": 3.429, "mean_coordination": 4.75, "mean_bond_length_angstrom": 1.937, "formation_energy_ev_per_atom": -3.153, "static_dielectric_constant": 9.521, "refractive_index": 1.657, "tauc_gap_ev": 6.242, "electronic_dielectric_constant": 2.71, "hse06_gap_between_levels_at_gamma_ev": 5.898, "failures": ["It gave no elastic constants. They came out unstable, which this method's noise can cause."], "structure_from_the_learned_potential": {"cubic_cell_side_angstrom": 10.99, "positions_angstrom": {"Al": [[1.427, 9.066, 8.452], [8.553, 6.614, 1.041], [9.314, 7.498, 3.686], [2.825, 2.786, 0.395], [9.458, 7.041, 6.779], [5.915, 2.757, 5.509], [3.652, 0.086, 9.614], [5.583, 1.269, 8.024]], "La": [[8.121, 9.677, 9.015], [1.442, 0.081, 3.401], [6.859, 5.56, 8.314], [0.053, 4.194, 8.521], [3.747, 7.624, 6.718], [3.004, 6.049, 10.691]], "O": [[4.312, 9.501, 9.641], [4.427, 5.66, 1.505], [6.655, 5.134, 4.162], [1.37, 10.227, 1.276], [6.866, 3.132, 10.425], [4.143, 5.43, 8.535], [7.714, 7.539, 4.345], [0.094, 1.3, 4.884], [5.178, 9.574, 5.131], [6.922, 6.939, 1.54], [4.878, 2.975, 8.139], [10.776, 8.588, 8.87], [8.684, 3.919, 8.596], [4.514, 3.001, 0.44], [9.052, 6.776, 8.519], [5.514, 1.151, 6.144], [9.813, 10.928, 6.785], [0.918, 1.386, 7.445], [2.477, 3.751, 6.984], [8.887, 3.797, 3.914], [0.06, 3.684, 2.472], [6.327, 1.197, 1.166], [2.106, 1.994, 2.058], [1.809, 10.322, 9.608], [3.557, 0.734, 7.981], [6.402, 7.86, 9.401], [0.184, 1.185, 10.82], [7.534, 10.366, 2.607], [6.046, 10.273, 7.618], [7.545, 10.692, 5.429], [9.159, 2.555, 0.602], [1.92, 9.982, 6.916], [4.958, 7.777, 3.159], [9.662, 9.964, 4.282], [9.541, 6.016, 2.623], [2.174, 4.274, 1.239], [2.766, 1.089, 10.801], [9.671, 2.522, 6.865], [8.235, 5.9, 6.24], [9.893, 0.317, 1.999], [0.126, 5.082, 4.543], [5.285, 0.997, 9.808], [8.557, 5.137, 0.039], [2.124, 6.697, 5.454], [7.441, 1.448, 8.134], [2.528, 3.677, 9.605], [6.428, 9.719, 0.264], [0.005, 6.0, 6.974], [0.336, 6.064, 9.884], [8.766, 8.7, 6.682], [2.941, 9.444, 3.928], [9.428, 8.555, 2.306], [4.436, 3.592, 5.367], [5.844, 6.619, 6.257], [8.806, 0.074, 10.577], [7.089, 3.487, 6.612], [4.973, 10.327, 2.48], [6.623, 2.492, 3.973], [2.469, 7.688, 8.551], [2.734, 1.436, 5.61], [2.182, 3.586, 4.126], [7.258, 3.923, 1.868], [10.432, 7.432, 5.081], [4.644, 7.833, 0.512], [9.328, 7.696, 10.874]], "Si": [[8.18, 2.761, 7.569], [5.329, 6.933, 1.782], [9.096, 10.074, 2.715], [6.065, 10.596, 6.037], [5.715, 2.102, 10.958], [0.608, 6.301, 5.474], [4.488, 9.262, 3.628], [6.307, 10.651, 1.616], [10.214, 7.227, 9.616], [1.666, 3.465, 2.58], [3.582, 3.905, 8.296], [2.298, 0.586, 6.978], [1.414, 0.128, 10.978], [10.124, 4.629, 3.37], [2.944, 3.11, 5.484], [8.954, 10.006, 5.755], [9.682, 1.03, 0.497], [10.63, 1.296, 6.384], [5.447, 8.701, 10.398], [8.008, 3.692, 0.462], [7.32, 3.817, 3.461], [7.041, 6.339, 5.191]]}}, "structure_relaxed_by_dft": {"cubic_cell_side_angstrom": 10.944, "positions_angstrom": {"Al": [[1.403, 9.047, 8.34], [8.533, 6.6, 1.032], [9.244, 7.454, 3.669], [2.788, 2.738, 0.39], [9.417, 7.012, 6.763], [5.873, 2.761, 5.486], [3.646, 0.053, 9.571], [5.565, 1.255, 7.992]], "La": [[8.095, 9.627, 8.993], [1.423, 0.027, 3.405], [6.814, 5.528, 8.348], [0.066, 4.168, 8.49], [3.695, 7.661, 6.519], [2.984, 6.01, 10.704]], "O": [[4.282, 9.417, 9.614], [4.442, 5.595, 1.534], [6.614, 5.121, 4.132], [1.352, 10.112, 1.268], [6.822, 3.134, 10.343], [4.143, 5.371, 8.639], [7.659, 7.523, 4.349], [0.129, 1.324, 4.853], [5.214, 9.545, 5.086], [6.915, 6.925, 1.55], [4.856, 2.947, 8.11], [10.723, 8.569, 8.812], [8.669, 3.879, 8.581], [4.475, 2.987, 0.424], [9.014, 6.752, 8.501], [5.491, 1.152, 6.116], [9.828, 10.895, 6.776], [0.931, 1.455, 7.426], [2.477, 3.78, 6.977], [8.803, 3.718, 3.868], [0.039, 3.675, 2.441], [6.32, 1.211, 1.16], [2.074, 1.965, 2.065], [1.794, 10.268, 9.535], [3.556, 0.713, 7.944], [6.396, 7.783, 9.406], [0.212, 1.178, 10.79], [7.505, 10.328, 2.611], [6.025, 10.224, 7.589], [7.558, 10.691, 5.426], [9.136, 2.579, 0.568], [1.868, 10.001, 6.827], [4.956, 7.724, 3.182], [9.661, 9.957, 4.272], [9.472, 5.975, 2.612], [2.163, 4.245, 1.234], [2.783, 1.023, 10.796], [9.628, 2.536, 6.799], [8.196, 5.872, 6.228], [9.859, 0.355, 2.011], [0.034, 5.001, 4.58], [5.267, 0.969, 9.767], [8.496, 5.15, 0.002], [2.105, 6.607, 5.312], [7.425, 1.426, 8.09], [2.476, 3.595, 9.576], [6.409, 9.674, 0.263], [0.021, 6.002, 6.957], [0.363, 6.055, 9.854], [8.752, 8.675, 6.662], [2.953, 9.356, 3.976], [9.404, 8.528, 2.308], [4.421, 3.634, 5.336], [5.793, 6.586, 6.254], [8.778, 0.077, 10.558], [7.051, 3.478, 6.581], [4.941, 10.285, 2.449], [6.53, 2.469, 3.93], [2.452, 7.681, 8.342], [2.741, 1.48, 5.58], [2.151, 3.617, 4.112], [7.201, 3.919, 1.824], [10.384, 7.401, 5.04], [4.624, 7.787, 0.556], [9.324, 7.693, 10.847]], "Si": [[8.15, 2.751, 7.528], [5.33, 6.879, 1.81], [9.072, 10.049, 2.713], [6.071, 10.567, 6.013], [5.684, 2.097, 10.9], [0.585, 6.249, 5.433], [4.495, 9.222, 3.608], [6.291, 10.618, 1.604], [10.187, 7.208, 9.578], [1.641, 3.446, 2.574], [3.564, 3.872, 8.309], [2.295, 0.633, 6.937], [1.415, 0.08, 10.933], [10.037, 4.575, 3.36], [2.93, 3.153, 5.462], [8.958, 9.985, 5.747], [9.657, 1.049, 0.502], [10.609, 1.326, 6.352], [5.425, 8.636, 10.378], [7.966, 3.696, 0.424], [7.239, 3.789, 3.416], [6.995, 6.307, 5.19]]}}, "run_times": ["melt and quench on the learned potential PET-MAD-S 1.6 (with VASP's single points, to correct its pressure), 6 runs (101 to 104 atoms): 6,516 to 7,006 s each on 4 vCPUs (AMD EPYC).", "r²SCAN+rVV10 relaxation in VASP, 6 runs (101 to 104 atoms): 423 to 1,657 s each on 16 vCPUs (AMD EPYC).", "r²SCAN response to a field in VASP, 4 runs (101 to 104 atoms): 1,381 to 2,309 s each on 16 vCPUs (AMD EPYC, Intel Xeon).", "r²SCAN+rVV10 force constants in VASP, 4 runs (101 to 104 atoms): 502 to 904 s each on 16 vCPUs (AMD EPYC, Intel Xeon).", "r²SCAN+rVV10 elastic constants in VASP, 5 runs (101 to 104 atoms): 1,142 to 3,051 s each on 16 vCPUs (AMD EPYC, Intel Xeon).", "HSE06 levels in VASP, 4 runs (101 to 104 atoms): 128 to 234 s each on 16 vCPUs (Intel Xeon).", "r²SCAN optical spectrum in VASP, 4 runs (101 to 104 atoms): 752 to 837 s each on 16 vCPUs (AMD EPYC, Intel Xeon).", "r²SCAN+rVV10 elastic constants in VASP, with no result: 2,755 s on 16 vCPUs (AMD EPYC)."]}